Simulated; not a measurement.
{"what": "the Hf 4f and O 1s XPS lines at a defect", "defect": "interstitial H", "place": "4.0 Å from the electrode's outer plane at interface 1, in the amorphous HfO₂", "stack": "amorphous HfO₂ and amorphous SiO₂ between TiN(001) electrodes with 1.7 more O per nm²", "series": ["XPS lines: Interstitial H, in a stack of amorphous HfO₂ and amorphous SiO₂ between TiN(001) electrodes with 1.7 more O per nm², by its depth"], "model": "The clean cell has 311 atoms and an area of 116 Å², with sides of 10.8 and 10.8 Å. It repeats the electrode and the oxide with no vacuum, so it's a shorted capacitor with two interfaces, whose outer planes of metal are 23.0 Å apart. The amorphous HfO₂ lies at interface 1 and reaches 12.2 Å from it, and the amorphous SiO₂ at interface 2. The electrode is 5 atomic planes of rock-salt TiN(001). It has r²SCAN's lattice. The oxide has 2 O atoms beyond its formula for each interface. So thin a glass lies partly in layers along the electrodes. The clean stack has fields of its own, which a charged defect feels: its bands fall towards the boundary between the oxides from both sides, by about 1.2 eV through the SiO₂. The learned potential PET-MAD melted the oxide and cooled it over 19 ps to its bulk's density, with springs that kept the electrode whole, the silica fully bonded and the layers from mixing. r²SCAN took the lowest of 3 such stacks, tried 56 local disturbances on it (none of the last round lowered it by over 0.06 eV), and relaxed its atoms and period. It is one model, and a real interface has many structures. A barrier comes from a straight line through the oxide's inner potentials, extended towards the metal, though in a glass they can bend. ", "method": "XPS binding energies by ΔSCF in VASP 6.6.1, with plane waves to 420 eV and PAW potentials, in the meta-GGA r²SCAN, the meta-GGA LAK and the GGA PBEsol, each self-consistent. A binding energy is the total energy with one core electron taken from one atom, less the ground state's, with the atoms held. The valence electrons relax about the hole. The hole is spherical and has no spin, and the other core electrons are frozen, so there are no multiplets, spin–orbit splittings, satellites or widths. The structures were relaxed beforehand in our DFT code's r²SCAN. The runs have the one k-point (¼, ¼, 0), 0.2 eV of Gaussian smearing and no spin. The electron goes to the Fermi level, so the cell stays neutral. The hole's periodic images are removed by this study's own model of a Gaussian charge between grounded plates, with the oxide's calculated optical permittivity. The metal's electrons screen the hole, partly on its own atom, whose gain is counted in the bands within about 1 eV of the Fermi level. Holes are made only in the metal and within about 5.5 Å of it, since in so small a cell a further one and its images can pull the oxide's conduction band down to the Fermi level. The defect has the lowest form that a search found near its site, from starts that were built by rule or proposed by learned potentials. It's named as it was built, and its bonds show what it became. Only a few of the added and near atoms have a hole. Most near ones were picked for a bond to an added atom or for the largest change of their potential in our DFT code, so they aren't typical. The Fermi level sets its charge. Its own images are removed by that model too, with the static permittivity and a charge that is fitted to the far atoms' levels. The PAW files are H, Hf_sv_GW, N, O, Si_GW and Ti_sv. Where mixing didn't settle, a run went on by direct minimisation, and any error from FEXCP is that first try's.", "known_errors": "Against measurements, this study's HSE06 values (r²SCAN's at metals) were off on average by 0.32 eV (28.4%) in 55 shifts of atoms at interfaces or defects (with the right sign in 50 of the 51 of 0.3 eV or more), 0.33 eV (12.1%) in 16 shifts between layers (with the right sign in 16 of the 16 of 0.3 eV or more) and 0.42 eV (42% of a typical shift of 1 eV) in 38 lines counted from another element's or from a metal's Fermi level. Our marks are 25% with nine right signs in ten for each of the first two groups, and 0.5 eV for the third. By those, the first misses. Without GeO₂'s values, whose miss led us to change Ge's PAW file, the first group was 0.29 eV (26.6%) off, and the first misses. 49 more measured values have no calculated one. A measured peak's assignment to a bonding is itself often inferred, and some were measured on another shell, as Ga's and Ge's 3d. Of the shifts in the first two groups, O's 12 were 0.50 eV (32.1%) off. As a test of the frozen core, HSE06's shifts between gas molecules were set against all-electron ΔSCF in PySCF: Hf 4f was, on average over 3 shifts, 0.29 eV (21%) too large; O 1s was, on average over 15 shifts, 0.02 eV (1%) off. The oxide's binding energies include this model's interface dipole, and are probably too high: against 18 measurements, such stacks' barriers for electrons in our DFT code's HSE06 were 0.8 eV off on average (25%) with oxidised interfaces and 1.3 eV (42%) with stoichiometric ones, mostly too low. In r²SCAN, in two stacks on Ru, a 4 × 4 mesh of k-points lowered the metal's line by 0.12 to 0.13 eV, which can be most of a metal atom's shift, and six of the oxide's by up to 0.06 eV (6% of a shift of 1 eV). In four stacks, twice the area moved eight of the oxide's lines by −0.07 to +0.12 eV. It raised most those whose hole draws part of an electron into the oxide, as happens where the barrier is low. ", "notes": ["With the defect, 7 bonds beyond the defect's own atoms have formed or broken, so the changes include a rearrangement of the stack.", "The clean stack has fields of its own, which a charged defect feels: its bands fall towards the boundary between the oxides from both sides, by about 1.2 eV through the SiO₂. ", "No value is given where the hole and its periodic images pull an empty level of the oxide down to the Fermi level, and so draw electrons from the metal, which sudden photoemission need not do. That is so in r²SCAN, LAK and PBEsol for Hf132 in the clean stack, Hf195 in the clean stack, Hf230 in the clean stack, Hf137 in the clean stack and Hf137 with the defect."], "conventions": "A shift is positive where the binding energy is higher, and counts from a layer's mean line in the clean stack: Hf 4f and O 1s from that of the amorphous HfO₂. A mean line is that of the layer's regular inner atoms, with their mean initial state and the mean screening of up to three of them. In the oxide they are those 3 to 5.5 Å from the metal, which screens them more than it would a thick film, and so unevenly that this zero is uncertain by a few tenths of an eV. A shift's initial-state part is that of the core's Kohn–Sham level in the ground state, and its final-state part is the rest, which comes from how the hole is screened. Each binding energy is calculated as a difference from the same line in a gas, and put on an absolute scale by the measured O 1s at 539.9 eV in H₂O (as given in Huang, J. Chem. Theory Comput., 20, 7990, 2024). A shift uses no measured value. Bader charges are our DFT code's, in r²SCAN, without the hole. Atoms keep their numbers in the clean stack. A depth counts from the plane that divides two layers, which an interface's own atoms can lie on either side of. Added atoms follow the last. A change is an atom's binding energy with the defect, less its own in the clean stack. Places in Å count from the defect's centre, with z across the layers.", "mean_lines_of_the_clean_stack": [{"line": "Hf 4f", "layer": "amorphous HfO₂", "inner_atoms": 5, "of_which_a_hole_counts_in_the_mean": 0, "shift_eV": "the zero", "standard_deviation_of_their_initial_state_shifts_in_PBEsol_eV": 0.24}, {"line": "O 1s", "layer": "amorphous HfO₂", "inner_atoms": 14, "of_which_a_hole_counts_in_the_mean": 3, "shift_eV": "the zero", "O 1s binding energy from the Fermi level, eV": {"r²SCAN": 531.36, "LAK": 531.4, "PBEsol": 531.33}, "standard_deviation_of_their_initial_state_shifts_in_PBEsol_eV": 0.29, "part of the line that is screening by the other layers, in the continuum model, eV": -0.28}, {"line": "O 1s", "layer": "amorphous SiO₂", "inner_atoms": 12, "of_which_a_hole_counts_in_the_mean": 3, "shift_eV": {"r²SCAN": 1.3, "LAK": 1.36, "PBEsol": 1.25}, "O 1s binding energy from the Fermi level, eV": {"r²SCAN": 532.67, "LAK": 532.76, "PBEsol": 532.59}, "standard_deviation_of_their_initial_state_shifts_in_PBEsol_eV": 0.3, "part of the line that is screening by the other layers, in the continuum model, eV": -0.7}], "the_same_atoms_in_the_clean_stack": [{"atom": "Hf137", "place": "4.7 Å into the amorphous HfO₂ from the electrode's outer plane at interface 1", "bonds_angstrom": {"O145": 2.072, "O186": 2.072, "O179": 2.075, "O203": 2.093, "O155": 2.153, "O175": 2.229}, "bader_charge": 2.73}, {"atom": "O206", "place": "2.1 Å into the amorphous HfO₂ from the electrode's outer plane at interface 1", "bonds_angstrom": {"Hf201": 2.061, "Hf216": 2.097, "Ti126": 2.213, "Hf156": 2.26}, "bader_charge": -1.38, "O 1s shift, eV": {"r²SCAN": 0.03, "LAK": 0.01, "PBEsol": 0.06}, "parts_of_PBEsol's_shift_eV": {"initial_state": 0.29, "final_state": -0.23}, "O 1s binding energy from the Fermi level, eV": {"r²SCAN": 531.39, "LAK": 531.42, "PBEsol": 531.39}, "its_gain_of_electrons_with_the_hole_in_r²SCAN": 0.0}], "with_the_defect": [{"place": "4.0 Å into the amorphous HfO₂ from the electrode's outer plane at interface 1", "new_bonds_angstrom": {"Hf137–O178": 2.56, "Hf137–H312": 1.86, "O154–Hf218": 2.33, "Hf156–O203": 2.19, "Hf199–O213": 2.33, "Hf201–H312": 1.91}, "broken_bonds_angstrom": {"Hf136–O142": 3.07, "Hf137–O203": 3.44, "Hf156–O213": 3.15}, "atoms_with_a_hole": [{"atom": "Hf137", "which": "bonded to the added H", "place": "4.8 Å into the amorphous HfO₂ from the electrode's outer plane at interface 1", "bonds_angstrom": {"H312": 1.861, "O145": 2.059, "O186": 2.059, "O179": 2.112, "O175": 2.113, "O155": 2.215, "O178": 2.563}, "bader_charge": 2.64}, {"atom": "O206", "which": "3.3 Å from the defect's centre", "place": "2.0 Å into the amorphous HfO₂ from the electrode's outer plane at interface 1", "bonds_angstrom": {"Hf201": 2.074, "Hf216": 2.092, "Ti126": 2.097, "Hf156": 2.446}, "bader_charge": -1.37, "O 1s shift, eV": {"r²SCAN": -0.32, "LAK": -0.34, "PBEsol": -0.27}, "parts_of_PBEsol's_shift_eV": {"initial_state": 0.01, "final_state": -0.28}, "O 1s binding energy from the Fermi level, eV": {"r²SCAN": 531.04, "LAK": 531.06, "PBEsol": 531.07}, "its_gain_of_electrons_with_the_hole_in_r²SCAN": 0.0, "change_eV": {"r²SCAN": -0.35, "LAK": -0.35, "PBEsol": -0.32}, "parts_of_PBEsol's_change_eV": {"initial_state": -0.28, "final_state": -0.04}}], "near_atoms_angstrom": {"H312": [0.0, 0.0, 0.0], "Hf137": [0.15, -1.69, 0.77], "Hf201": [-1.01, 0.09, -1.62], "O155": [2.08, -0.95, -0.03], "O203": [-2.22, 0.67, -0.03], "O308": [1.03, 0.4, -2.06], "O175": [-0.86, -1.97, -1.06], "O178": [-1.12, 0.07, 2.14], "O208": [0.1, 2.4, 0.72], "O145": [1.2, -1.21, 2.48], "Hf204": [-1.64, 2.05, 1.61], "O206": [-1.66, 2.02, -2.04], "Hf205": [2.91, 0.64, -1.54], "O164": [3.04, 1.45, 0.35], "O179": [-1.53, -2.41, 1.82], "O209": [1.89, 1.18, 2.74], "Hf227": [-2.99, -0.87, 1.69]}, "PBEsol's initial-state changes of the near atoms' lines, with no hole, eV": {"Hf137 4f": -0.39, "Hf201 4f": 0.08, "O155 1s": -0.17, "O203 1s": -0.23, "O308 1s": -0.04, "O175 1s": -0.09, "O178 1s": 0.29, "O208 1s": 0.03, "O145 1s": -0.12, "Hf204 4f": -0.16, "O206 1s": -0.28, "Hf205 4f": 0.03, "O164 1s": -0.04, "O179 1s": -0.2, "O209 1s": -0.13, "Hf227 4f": 0.06}}], "median minutes for one hole on 32 CPUs, with each functional starting from the last one's orbitals": {"PBEsol": 23.1, "r²SCAN": 12.9, "LAK": 14.9}, "run_times": ["single points of the ground state in VASP, in PBEsol, then r²SCAN, then LAK, 2 runs (311 to 312 atoms): 2,135 to 4,335 s each on 32 vCPUs (AMD EPYC).", "single points with a core hole in VASP, in PBEsol, then r²SCAN, then LAK, 13 runs (311 to 312 atoms): 1,619 to 17,104 s each on 32 vCPUs (AMD EPYC, Intel Xeon)."]}